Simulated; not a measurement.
{"title": "Co-reactant's ligand exchange, on hydroxylated α-Al₂O₃(0001), with 15.3 bridging OH per nm²: first MgCp₂ binds at O–H and loses Cp as CpH; and in this step H₂O replaces the grafted group's Cp with OH, releasing CpH", "sort": "co-reactant's ligand exchange", "process": "Steps of this sort occur in a co-reactant's half-cycle of atomic layer deposition. These molecules and this surface are one of many combinations that were calculated for comparison, and need not be a working process.", "equation": "O–Mg(C₅H₅)* + H₂O → O–Mg(OH)* + CpH", "notation": "A star marks what is bound to the surface. The atoms before a grafted atom count the surface's hydrogens that its ligands have taken, and it may be bonded to more. Cp is cyclopentadienyl.", "surface": "hydroxylated α-Al₂O₃(0001), with 15.3 bridging OH per nm², carrying the product of O–H* + MgCp₂ → O–Mg(C₅H₅)* + CpH. Its Mg atom is bonded to one O and two OH of the face's own", "molecules": ["MgCp₂, bis(cyclopentadienyl)magnesium", "H₂O, water", "CpH, cyclopentadiene"], "series": [{"series": "on several surfaces: first MgCp₂ binds at X–H and loses Cp as CpH; and in this step H₂O replaces the grafted group's Cp with OH, releasing CpH", "what_changes": "the surface", "here": "hydroxylated α-Al₂O₃(0001), with 15.3 bridging OH per nm²"}, {"series": "on hydroxylated α-Al₂O₃(0001), with 15.3 bridging OH per nm²: first M(C₅H₅)₂ binds at O–H and loses Cp as CpH; and in this step H₂O replaces the grafted group's Cp with OH, releasing CpH", "what_changes": "the central atom M", "here": "Mg"}], "method": {"slab": "The slab was cut from the bulk crystal, with 4 Al–O₃–Al layers, of which the lowest is held. Each outer Al was replaced by three H. Its back is bare and relaxed. The cell has r²SCAN+rVV10's own lattice constants. For this record DFT relaxed all but the 35 held atoms of the slab's 164 (Al₄₉MgC₅H₂₅O₈₄), in a periodic cell of 12.58 by 12.58 Å at 120° (1.37 nm²) that is 25 Å high. Any DFT that went into making the slab beforehand, as for its lattice constants, was done in our DFT code, another plane-wave PAW code.", "dft": "Plane-wave PAW DFT in VASP 6.6.1, with a cutoff of 500 eV, the Γ point alone, Gaussian smearing of 0.01 eV and a dipole correction. Each gas is one molecule in a box, at the same cutoff. The PAW datasets are VASP's Al, C_GW_new, H_GW, Mg and O_GW_new, whose projectors are applied in real space on slabs. Structures were converged on r²SCAN+rVV10's own forces, to 0.03 eV/Å unless a doubt says otherwise, by our optimiser, in which a learned potential only chooses the next point. Each energy is then a single point from a fresh start, with its total moment held at a whole number. Where a closed shell on a slab had orbitals that polarise easily, or a narrow gap, a start with opposed moments was tried too, and a triplet if that won, if the gap was narrow or, in r²SCAN+rVV10, if one atom had filled and empty levels close together. A molecule with a small gap was tried at other total moments. Other methods began from r²SCAN+rVV10's moments, and on a slab kept an open shell's total. The lowest state is given, and that search can miss a lower one. The values in HSE06-D3(BJ), rev-vdW-DF2 and RPBE are such single points on r²SCAN+rVV10's structures, and not those methods' own minima or saddles. RPBE has no dispersion term, so can put a state that dispersion binds, as it does a large adsorbed molecule, far too high. Short launches in RPBE start each run, seed its spins, and print the charges of r²SCAN+rVV10's orbitals, which they then hold still. Their energies and forces, of which VASP can warn, aren't used.", "search": "Paths were searched with the potential PET-MAD (PET-MAD-S 1.6, learned from r²SCAN without spin), with D3(BJ) added. From 8 choices of reacting atoms it relaxed 201 poses with the bonds half made, tried to climb from 28 of them to saddles, and drove the bonds from 20 other starts, and found 12 paths, repeats included. The choices were of these sorts: at the grafted Mg, with the molecule's hydrogen going straight to the C₅H₅; at the grafted Mg, with the molecule's proton passed on by an OH bonded to two Al; at the grafted Mg, with the molecule's proton passed on by an OH bonded to two Al and one Mg. A second learned potential made 154 further searches for saddles and relaxed 200 poses of the adsorbed gas. The path that is given began as the second potential's proposal. 7 of the lowest paths were then tried in DFT. The record gives one that runs downhill from the gas if there is one, and otherwise the lowest, preferring those without side reactions. Each saddle has a negative curvature in DFT, and was followed down on both sides. A lower path, or another reaction altogether, may exist. Any barrier between the gas and the path's start wasn't searched for in DFT.", "zero_point_terms": "They are harmonic, from the vibrations of 14 atoms at and around the reacting bonds, with all the others held. Each is for r²SCAN+rVV10's own states, and needn't suit a method whose value is between others. DFT's are from central differences of 0.03 Å, which soften the turning of an X–H, so that a free H₂'s or HF's reads up to about 200i cm⁻¹. "}, "known_errors": ["This sort of step missed our check against measurements. Against 4 measured apparent activation energies, of silanes with silica's OH and of water with Al–CH₃, with zero-point terms added, r²SCAN+rVV10 was off by 0.27 eV on average (31% of their mean size), and too low in 2. On the same structures the error was 0.26 eV (30%) in HSE06-D3(BJ), 0.28 eV (33%) in rev-vdW-DF2, 0.48 eV (56%) in RPBE. Of 5 differences over 0.3 eV between those cases, r²SCAN+rVV10 had the right sign in 3, and was off by 0.45 eV (55%) on average. One reference was measured in supercritical CO₂, and one is our slope through two measured rates. No barrier of a metal precursor, or on a nitride, was checked. As a rough test of energies, one molecule's ligand exchanges in r²SCAN+rVV10 released this share of a whole cycle's measured heat, which includes the film's condensation: 72% for Al₂O₃. These checks, and any counts of repeated searches, are from calculations in our DFT code, another code. On our DFT code's structures for 81 cases, VASP's barriers and energies differed from that code's by a mean 0.016 eV in r²SCAN+rVV10 (1.4% of their mean size), by 0.009 eV or less in HSE06-D3(BJ) and RPBE (under 1%), and by 0.031 eV in rev-vdW-DF2 (3%). In the 38 quickest of 64 cases that were repeated whole, r²SCAN+rVV10's values differed by a median 0.013 eV (1%). But three of those searches ended with another path or site, and had values up to fourfold, or 1.5 eV, apart.", "In 97 random steps of this kind, searched with one potential, a second search with twice the tries found a path more than 0.1 eV lower, or one with no barrier, in 16, where barriers averaged 0.9 eV. Three slower ones hadn't ended, and neither search can find a mechanism that wasn't among its routes.", "In our DFT code, a finer k-mesh moved barriers and reaction energies by under 0.01 eV on average (under 1%), and by 0.17 eV at most.", "Energies are electronic ones, extrapolated to no smearing, with no zero-point, thermal or entropy terms and no spin–orbit coupling. They hold for this slab and coverage, and the slab's size wasn't varied for this case."], "reacting_bonds": {"site_and_mechanism": "at the grafted Mg, with the molecule's hydrogen going straight to the C₅H₅", "bonds_to_form": ["H166–C156", "Mg154–O165"], "bonds_to_break": ["O165–H166"], "bonds_free_to_break_or_stay": ["Mg154–C155", "Mg154–C156", "Mg154–C157", "Mg154–C158", "Mg154–C159"]}, "outcome": "Two saddles were found on the path. The path's largest rise is from the adsorbed complex to the products apart.", "values": [{"quantity": "barrier", "definition": "The energy of saddle 2 less that of the adsorbed complex. It's the path's largest rise from a minimum to a later saddle. The path itself starts 0.09 eV above the latter, and no barrier between those two was calculated.", "eV": {"r²SCAN+rVV10": 0.81, "HSE06-D3(BJ)": 0.78, "rev-vdW-DF2": 0.71, "RPBE": 0.58}, "agreement": "The slab's 3 methods with dispersion span 0.10 eV, or 12% of r²SCAN+rVV10's value.", "zero_point_term_to_add_eV": {"r²SCAN+rVV10": -0.15}}, {"quantity": "saddle's energy from the gas", "definition": "The energy of saddle 2 less that of the reactants apart. It's negative where the saddle lies below the gas's level.", "eV": {"r²SCAN+rVV10": 0.12, "HSE06-D3(BJ)": 0.13, "rev-vdW-DF2": 0.06, "RPBE": 0.31}, "agreement": "The slab's 3 methods with dispersion agree on the sign, and span 0.07 eV, or 58% of r²SCAN+rVV10's value. RPBE, without dispersion, has the same sign as r²SCAN+rVV10.", "zero_point_term_to_add_eV": {"r²SCAN+rVV10": -0.07}}, {"quantity": "reverse barrier", "definition": "The energy of saddle 2 less that of the path's end. It's the largest such rise on the way back from the path's end.", "eV": {"r²SCAN+rVV10": 0.31, "HSE06-D3(BJ)": 0.34, "rev-vdW-DF2": 0.33, "RPBE": 0.37}, "agreement": "The slab's 3 methods with dispersion span 0.03 eV, or 10% of r²SCAN+rVV10's value.", "zero_point_term_to_add_eV": {"r²SCAN+rVV10": -0.11}}, {"quantity": "largest rise", "definition": "Each method's own largest rise from one state to a later one, between the reactants and the products, among the states that it calculated. In r²SCAN+rVV10 it's from the adsorbed complex to the products apart.", "eV": {"r²SCAN+rVV10": 1.09, "HSE06-D3(BJ)": 1.11, "rev-vdW-DF2": 0.93, "RPBE": 0.58}, "agreement": "The slab's 3 methods with dispersion span 0.18 eV, or 17% of r²SCAN+rVV10's value.", "zero_point_term_to_add_eV": {"r²SCAN+rVV10": -0.05}}, {"quantity": "adsorption energy", "definition": "The energy of the adsorbed complex less that of the reactants apart. It's negative where the gas binds, before it reacts. Only places near the reacting sites were searched.", "eV": {"r²SCAN+rVV10": -0.69, "HSE06-D3(BJ)": -0.65, "rev-vdW-DF2": -0.65, "RPBE": -0.27}, "agreement": "The slab's 3 methods with dispersion agree on the sign, and span 0.04 eV, or 6% of r²SCAN+rVV10's value. RPBE, without dispersion, has the same sign as r²SCAN+rVV10.", "zero_point_term_to_add_eV": {"r²SCAN+rVV10": 0.09}}, {"quantity": "reaction energy", "definition": "The energy of the products apart less that of the reactants apart. It's negative where the step releases energy. The surface after was relaxed from this path's end, and may not be in its lowest form.", "eV": {"r²SCAN+rVV10": 0.4, "HSE06-D3(BJ)": 0.46, "rev-vdW-DF2": 0.28, "RPBE": -0.09}, "agreement": "The slab's 3 methods with dispersion agree on the sign, and span 0.18 eV, or 45% of r²SCAN+rVV10's value. RPBE, without dispersion, has the opposite sign to r²SCAN+rVV10.", "zero_point_term_to_add_eV": {"r²SCAN+rVV10": 0.04}}, {"quantity": "reaction energy to the lowest product found", "definition": "The same equation's energy, to the lowest product of a separate search over sites and conformers, which a learned potential proposed and DFT relaxed. No path to that product was calculated. This case's series take this value. Its route or site, before it relaxed: at the grafted Mg, with the molecule's hydrogen going straight to the C₅H₅. In it Mg154 is bonded to O128, O165, O116 and O124; O165 is bonded to H167 and Mg154.", "eV": {"r²SCAN+rVV10": 0.3, "HSE06-D3(BJ)": 0.36, "rev-vdW-DF2": 0.18, "RPBE": -0.16}, "agreement": "The slab's 3 methods with dispersion agree on the sign, and span 0.18 eV, or 60% of r²SCAN+rVV10's value. RPBE, without dispersion, has the opposite sign to r²SCAN+rVV10."}, {"quantity": "reaction energy before anything leaves", "definition": "The energy of the path's end less that of the reactants apart.", "eV": {"r²SCAN+rVV10": -0.19, "HSE06-D3(BJ)": -0.21, "rev-vdW-DF2": -0.27, "RPBE": -0.06}, "agreement": "The slab's 3 methods with dispersion agree on the sign, and span 0.08 eV, or 42% of r²SCAN+rVV10's value. RPBE, without dispersion, has the same sign as r²SCAN+rVV10.", "zero_point_term_to_add_eV": {"r²SCAN+rVV10": 0.04}}, {"quantity": "desorption energy of what leaves", "definition": "The energy of the products apart less that of the path's end. It includes the surface's relaxation afterwards, and no barrier to it was searched for.", "eV": {"r²SCAN+rVV10": 0.59, "HSE06-D3(BJ)": 0.67, "rev-vdW-DF2": 0.55, "RPBE": -0.03}, "agreement": "The slab's 3 methods with dispersion agree on the sign, and span 0.12 eV, or 20% of r²SCAN+rVV10's value.", "zero_point_term_to_add_eV": {"r²SCAN+rVV10": 0.0}}], "rate_constants": {"about": "log₁₀ of rates in s⁻¹ over one saddle at one site, by harmonic transition-state theory. Each takes its method's energies, and r²SCAN+rVV10's quantum vibrations of the atoms that the zero-point terms cover, with those under 50 cm⁻¹ raised to that. The spread is that of the methods with dispersion. It isn't the whole error, since tunnelling, other paths, anharmonic motion and the other atoms' entropy are left out. None is given where a barrier is too low for the theory, or from a molecule that the method binds by under 3kT. They haven't been checked against measurements, and aren't rates of growth or etching.", "tables": [{"of": "From the gas over saddle 2. It's for a free site and an ideal gas at 1 Torr, and holds while adsorbed molecules mostly desorb again. None is given where they would mostly fill the site. The products lie above this saddle, so the whole step can be far slower.", "rates": [{"celsius": 100, "log10_per_second": {"r²SCAN+rVV10": 2.5, "HSE06-D3(BJ)": 2.3, "rev-vdW-DF2": 3.3, "RPBE": -0.1}, "spread_in_decades": 1.0}, {"celsius": 200, "log10_per_second": {"r²SCAN+rVV10": 2.7, "HSE06-D3(BJ)": 2.5, "rev-vdW-DF2": 3.3, "RPBE": 0.6}, "spread_in_decades": 0.8}, {"celsius": 300, "log10_per_second": {"r²SCAN+rVV10": 2.8, "HSE06-D3(BJ)": 2.6, "rev-vdW-DF2": 3.3, "RPBE": 1.1}, "spread_in_decades": 0.7}, {"celsius": 400, "log10_per_second": {"r²SCAN+rVV10": 2.9, "HSE06-D3(BJ)": 2.8, "rev-vdW-DF2": 3.3, "RPBE": 1.4}, "spread_in_decades": 0.5}]}, {"of": "From the adsorbed complex over saddle 2. The molecule can desorb instead, so this doesn't rank gases by how readily they react. The products lie above this saddle, so the whole step can be far slower.", "rates": [{"celsius": 100, "log10_per_second": {"r²SCAN+rVV10": 4.2, "HSE06-D3(BJ)": 4.5, "rev-vdW-DF2": 5.5, "RPBE": 7.2}, "spread_in_decades": 1.3}, {"celsius": 200, "log10_per_second": {"r²SCAN+rVV10": 6.1, "HSE06-D3(BJ)": 6.4, "rev-vdW-DF2": 7.1, "RPBE": 8.5}, "spread_in_decades": 1.0}, {"celsius": 300, "log10_per_second": {"r²SCAN+rVV10": 7.4, "HSE06-D3(BJ)": 7.6, "rev-vdW-DF2": 8.2, "RPBE": 9.3}, "spread_in_decades": 0.8}, {"celsius": 400, "log10_per_second": {"r²SCAN+rVV10": 8.3, "HSE06-D3(BJ)": 8.4, "rev-vdW-DF2": 9.0, "RPBE": 9.9}, "spread_in_decades": 0.7}]}, {"of": "Backwards from the path's end over saddle 2. The molecule can desorb instead, so this doesn't rank gases by how readily they react.", "rates": [{"celsius": 100, "log10_per_second": {"r²SCAN+rVV10": 9.7, "HSE06-D3(BJ)": 9.2, "rev-vdW-DF2": 9.4, "RPBE": null}, "spread_in_decades": 0.5}, {"celsius": 200, "log10_per_second": {"r²SCAN+rVV10": 10.3, "HSE06-D3(BJ)": 9.9, "rev-vdW-DF2": 10.1, "RPBE": null}, "spread_in_decades": 0.4}, {"celsius": 300, "log10_per_second": {"r²SCAN+rVV10": 10.6, "HSE06-D3(BJ)": 10.4, "rev-vdW-DF2": 10.5, "RPBE": null}, "spread_in_decades": 0.2}, {"celsius": 400, "log10_per_second": {"r²SCAN+rVV10": 10.9, "HSE06-D3(BJ)": 10.7, "rev-vdW-DF2": 10.8, "RPBE": null}, "spread_in_decades": 0.2}]}]}, "notes": ["HSE06-D3(BJ)'s exact exchange is on VASP's coarser grid (PRECFOCK = Fast). "], "states": {"about": "All of these are r²SCAN+rVV10's, unless a key names another method. An atom's number is its place in the cell, and a bonded neighbour is any atom within about 1.3 times the sum of the covalent radii, which at a saddle can be a mere contact. Energies count from the surface before the step, with any arriving gas far away. An imaginary wavenumber is from DFT's curvature along a direction that the optimiser's model gave, so its size is roughly a lower limit. Stiff vibrations are the harmonic ones above 1300 cm⁻¹, of the atoms around the reacting bonds alone. A slab's gap and edges are those of the whole thin slab at its k-points, surface states and underside included, so they aren't the material's own. Where a molecule has no bound empty level, its LUMO is a state of its box. The dipole is the whole cell's, and is positive where its positive end is on top. Bader's charges are from VASP's smooth valence density, in basins that critic2 found, and in tests lay up to 0.23 e from those of our DFT code (about 6% of Si's, and 10% of H's). Bader's charges are left out where their basins were doubtful, and on a slab with covalent bonds between like atoms, where their signs can mislead. Hirshfeld's are on another scale, and are usually several times smaller. ", "in_order": [{"state": "the surface before the step", "is": "a minimum", "lengths_Å": {"Mg154–C155": 2.46, "Mg154–C156": 2.42, "Mg154–C157": 2.42, "Mg154–C158": 2.44, "Mg154–C159": 2.46}, "bonded_neighbours_Å": {"Mg154": "O128 1.88, O116 2.02, O124 2.02, C157 2.42, C156 2.42, C158 2.44, C155 2.46, C159 2.46", "C155": "H160 1.08, C159 1.41, C156 1.41, Mg154 2.46", "C156": "H161 1.08, C155 1.41, C157 1.42, Mg154 2.42", "C157": "H162 1.08, C158 1.41, C156 1.42, Mg154 2.42", "C158": "H163 1.08, C157 1.41, C159 1.42, Mg154 2.44", "C159": "H164 1.08, C155 1.41, C158 1.42, Mg154 2.46"}, "hirshfeld_charges_e": {"Mg154": 0.43, "C155": -0.09, "C156": -0.1, "C157": -0.1, "C158": -0.1, "C159": -0.1}, "gap_eV": {"r²SCAN+rVV10": 4.15, "HSE06-D3(BJ)": 4.54}, "band_edges_from_the_vacuum_eV": {"r²SCAN+rVV10": {"highest_filled": -5.3, "lowest_empty": -1.15}, "HSE06-D3(BJ)": {"highest_filled": -5.75, "lowest_empty": -1.21}}, "dipole_e_Å": 0.26}, {"state": "the arriving gas", "is": "a molecule of H₂O", "lengths_Å": {"O165–H166": 0.96}, "stiff_vibrations_per_cm": [1629, 3778, 3882], "bonded_neighbours_Å": {"O165": "H166 0.96, H167 0.96", "H166": "O165 0.96"}, "bader_charges_e": {"O165": -1.25, "H166": 0.62}, "hirshfeld_charges_e": {"O165": -0.31, "H166": 0.15}, "homo_lumo_gap_eV": {"r²SCAN+rVV10": 7.19, "HSE06-D3(BJ)": 7.95}}, {"state": "the adsorbed complex", "is": "a minimum off the path, the lowest that was found with the gas whole, which may lie at another site", "energy_eV": -0.69, "lengths_Å": {"O165–H166": 1.0, "H166–O133": 1.66, "O165–H146": 1.94}, "bonded_neighbours_Å": {"O133": "H149 0.98, Al107 1.83, Al105 1.95", "H146": "O126 0.97", "O165": "H167 0.96, H166 1.00", "H166": "O165 1.00"}, "bader_charges_e": {"O133": -1.51, "H146": 0.67, "O165": -1.31, "H166": 0.66, "sum over the atoms from the gas": -0.02}, "hirshfeld_charges_e": {"O133": -0.25, "H146": 0.13, "O165": -0.26, "H166": 0.11}, "gap_eV": {"r²SCAN+rVV10": 4.1, "HSE06-D3(BJ)": 4.49}, "dipole_e_Å": 0.31}, {"state": "the path's start", "is": "a minimum", "energy_eV": -0.6, "lengths_Å": {"H166–C156": 4.01, "Mg154–O165": 3.59, "O165–H166": 1.01, "Mg154–C155": 2.39, "Mg154–C156": 2.49, "Mg154–C157": 2.58, "Mg154–C158": 2.54, "Mg154–C159": 2.42}}, {"state": "saddle 1", "is": "a saddle", "energy_eV": -0.2, "lengths_Å": {"H166–C156": 3.58, "Mg154–O165": 3.26, "O165–H166": 0.99, "Mg154–C155": 3.07, "Mg154–C156": 2.66, "Mg154–C157": 2.3, "Mg154–C158": 2.54, "Mg154–C159": 3.0}, "angles_deg": {"O165–H166–C156": 82, "Mg154–C156–H166": 47, "H166–O165–Mg154": 42, "C155–Mg154–O165": 56, "C156–Mg154–O165": 74, "C157–Mg154–O165": 103, "C158–Mg154–O165": 96, "C159–Mg154–O165": 68}, "bonded_neighbours_Å": {"Mg154": "O128 1.90, O124 2.00, O116 2.00, C157 2.30, C158 2.54, C156 2.66", "C155": "H160 1.09, C159 1.41, C156 1.41", "C156": "H161 1.08, C155 1.41, C157 1.42, Mg154 2.66", "C157": "H162 1.08, C156 1.42, C158 1.42, Mg154 2.30", "C158": "H163 1.09, C159 1.41, C157 1.42, Mg154 2.54", "C159": "H164 1.08, C155 1.41, C158 1.41", "O165": "H167 0.97, H166 0.99", "H166": "O165 0.99"}, "hirshfeld_charges_e": {"Mg154": 0.47, "C155": -0.1, "C156": -0.1, "C157": -0.12, "C158": -0.1, "C159": -0.1, "O165": -0.27, "H166": 0.1}, "gap_eV": {"r²SCAN+rVV10": 4.13, "HSE06-D3(BJ)": 4.53}, "dipole_e_Å": 0.12}, {"state": "intermediate 1", "is": "a minimum", "energy_eV": -0.38, "lengths_Å": {"H166–C156": 3.62, "Mg154–O165": 2.14, "O165–H166": 0.97, "Mg154–C155": 3.6, "Mg154–C156": 3.16, "Mg154–C157": 2.41, "Mg154–C158": 2.53, "Mg154–C159": 3.29}}, {"state": "saddle 2", "is": "a saddle", "energy_eV": 0.12, "lengths_Å": {"H166–C156": 1.41, "Mg154–O165": 1.92, "O165–H166": 1.22, "Mg154–C155": 4.01, "Mg154–C156": 3.89, "Mg154–C157": 4.15, "Mg154–C158": 4.31, "Mg154–C159": 4.24}, "angles_deg": {"O165–H166–C156": 177, "Mg154–C156–H166": 25, "H166–O165–Mg154": 115, "C155–Mg154–O165": 55, "C156–Mg154–O165": 37, "C157–Mg154–O165": 48, "C158–Mg154–O165": 66, "C159–Mg154–O165": 70}, "imaginary_wavenumber_per_cm": 759, "bonded_neighbours_Å": {"Mg154": "O128 1.85, O165 1.92, O124 1.97, O116 1.97", "C155": "H160 1.08, C159 1.39, C156 1.44", "C156": "H161 1.09, C155 1.44, C157 1.44", "C157": "H162 1.08, C158 1.38, C156 1.44", "C158": "H163 1.09, C157 1.38, C159 1.43", "C159": "H164 1.09, C155 1.39, C158 1.43", "O165": "H167 0.96, H166 1.22, Mg154 1.92", "H166": "O165 1.22"}, "hirshfeld_charges_e": {"Mg154": 0.49, "C155": -0.08, "C156": -0.12, "C157": -0.09, "C158": -0.1, "C159": -0.1, "O165": -0.3, "H166": 0.07}, "gap_eV": {"r²SCAN+rVV10": 3.45, "HSE06-D3(BJ)": 3.87}, "dipole_e_Å": 0.07}, {"state": "the path's end", "is": "a minimum", "energy_eV": -0.19, "lengths_Å": {"H166–C156": 1.11, "Mg154–O165": 1.86, "O165–H166": 2.03, "Mg154–C155": 4.63, "Mg154–C156": 3.91, "Mg154–C157": 4.04, "Mg154–C158": 4.73, "Mg154–C159": 5.06}, "bonded_neighbours_Å": {"Mg154": "O165 1.86, O128 1.86, O116 1.98, O124 2.00", "C155": "H160 1.08, C159 1.35, C156 1.49", "C156": "H161 1.10, H166 1.11, C155 1.49, C157 1.49", "C157": "H162 1.08, C158 1.35, C156 1.49", "C158": "H163 1.08, C157 1.35, C159 1.46", "C159": "H164 1.08, C155 1.35, C158 1.46", "O165": "H167 0.95, Mg154 1.86", "H166": "C156 1.11"}, "hirshfeld_charges_e": {"Mg154": 0.46, "C155": -0.04, "C156": -0.08, "C157": -0.04, "C158": -0.05, "C159": -0.05, "O165": -0.45, "H166": 0.04}, "gap_eV": {"r²SCAN+rVV10": 4.13, "HSE06-D3(BJ)": 4.95}, "dipole_e_Å": 0.48}, {"state": "the surface after the step", "is": "a minimum", "lengths_Å": {"Mg154–O165": 1.86}, "stiff_vibrations_per_cm": [3940], "bonded_neighbours_Å": {"Mg154": "O165 1.86, O128 1.87, O116 1.97, O124 2.00", "O165": "H167 0.95, Mg154 1.86"}, "bader_charges_e": {"Mg154": 1.66, "O165": -1.47}, "hirshfeld_charges_e": {"Mg154": 0.47, "O165": -0.47}, "gap_eV": {"r²SCAN+rVV10": 4.63, "HSE06-D3(BJ)": 5.4}, "band_edges_from_the_vacuum_eV": {"r²SCAN+rVV10": {"highest_filled": -5.54, "lowest_empty": -0.91}, "HSE06-D3(BJ)": {"highest_filled": -6.36, "lowest_empty": -0.96}}, "dipole_e_Å": 0.53}, {"state": "the leaving gas", "is": "a molecule of C₅H₆", "lengths_Å": {"H166–C156": 1.1}, "bonded_neighbours_Å": {"C155": "H160 1.08, C159 1.35, C156 1.50", "C156": "H161 1.10, H166 1.10, C157 1.50, C155 1.50", "C157": "H162 1.08, C158 1.35, C156 1.50", "C158": "H163 1.08, C157 1.35, C159 1.46", "C159": "H164 1.08, C155 1.35, C158 1.46", "H166": "C156 1.10"}, "hirshfeld_charges_e": {"C155": -0.05, "C156": -0.07, "C157": -0.05, "C158": -0.06, "C159": -0.06, "H166": 0.06}, "homo_lumo_gap_eV": {"r²SCAN+rVV10": 4.14, "HSE06-D3(BJ)": 4.99}}]}, "structures": {"about": "Positions in Å of the reacting groups and the atoms that hold them, with the vacuum along +z. The slab is periodic in its plane, so two bonded atoms may be printed a cell apart. The minima and saddles are r²SCAN+rVV10's.", "the path's start": "Mg154 4.45 5.68 13.62; C155 4.49 4.89 15.88; C156 5.78 5.45 15.71; C157 5.64 6.85 15.58; C158 4.27 7.16 15.68; C159 3.55 5.96 15.85; H160 4.28 3.84 16.06; H161 6.71 4.90 15.72; H162 6.45 7.55 15.41; H163 3.83 8.15 15.64; H164 2.48 5.89 16.01; O165 1.89 3.43 14.77; H166 2.45 3.91 14.09; H167 2.14 3.80 15.62", "saddle 1": "Mg154 4.40 5.69 13.61; C155 3.95 5.16 16.60; C156 5.20 5.63 16.14; C157 4.98 6.87 15.49; C158 3.58 7.14 15.52; C159 2.96 6.08 16.21; H160 3.80 4.29 17.23; H161 6.16 5.18 16.33; H162 5.76 7.52 15.10; H163 3.09 8.04 15.17; H164 1.90 6.00 16.43; O165 3.35 2.86 14.84; H166 3.05 3.54 14.19; H167 3.50 3.38 15.64", "saddle 2": "Mg154 4.39 5.64 13.48; C155 1.42 5.26 16.14; C156 2.49 5.91 16.86; C157 2.30 7.33 16.64; C158 1.25 7.50 15.76; C159 0.69 6.22 15.46; H160 1.24 4.19 16.14; H161 2.92 5.50 17.77; H162 2.91 8.11 17.07; H163 0.91 8.46 15.37; H164 -0.18 6.04 14.83; O165 4.64 5.55 15.38; H166 3.62 5.70 16.05; H167 5.32 6.00 15.88", "the path's end": "Mg154 4.41 5.61 13.53; C155 0.83 4.37 16.20; C156 1.94 5.31 16.54; C157 1.43 6.63 16.07; C158 0.21 6.46 15.52; C159 -0.17 5.06 15.61; H160 0.85 3.31 16.42; H161 2.17 5.31 17.62; H162 1.98 7.56 16.15; H163 -0.41 7.23 15.07; H164 -1.11 4.66 15.25; O165 4.79 5.23 15.31; H166 2.91 5.06 16.06; H167 5.35 5.58 16.00"}, "run_times": ["search for the lowest product with the learned potential PET-MAD and D3(BJ), 2 runs (167 to 175 atoms): 483 to 835 s each on 16 vCPUs (AMD EPYC).", "first guesses at the step's saddles with the learned potential PET-MAD and D3(BJ), 2 runs (167 to 175 atoms): 526 to 854 s each on 16 vCPUs (AMD EPYC, Intel Xeon).", "relaxations with a learned potential, and not DFT, 3 runs (156 to 167 atoms): 37 to 58 s each on one shared H100.", "checks of the proposed structures with the learned potential PET-MAD and D3(BJ), 3 runs (167 to 175 atoms): 68 to 385 s each on 8 vCPUs (AMD EPYC, Intel Xeon).", "r²SCAN+rVV10 relaxation in VASP, with the learned potential PET-MAD choosing the steps (154 atoms): 700 s on 16 vCPUs (AMD EPYC).", "r²SCAN+rVV10 single point in VASP, after a rough start in RPBE, 21 runs (154 to 167 atoms): 251 to 711 s each on 32 vCPUs (AMD EPYC, Intel Xeon).", "r²SCAN+rVV10 relaxation of a molecule in VASP, with the learned potential PET-MAD choosing the steps, 5 runs (3 to 21 atoms): 92 to 1,974 s each on 8 vCPUs (AMD EPYC, Intel Xeon).", "r²SCAN+rVV10 single point of a molecule in VASP, after a rough start in RPBE, 4 runs (3 to 21 atoms): 86 to 213 s each on 8 vCPUs (AMD EPYC, Intel Xeon).", "r²SCAN+rVV10 relaxation in VASP, with the learned potential PET-MAD choosing the steps, 15 runs (156 to 167 atoms): 348 to 1,356 s each on 32 vCPUs (AMD EPYC, Intel Xeon).", "relaxations with the learned potential PET-MAD and D3(BJ), 2 runs (156 to 164 atoms): 159 to 346 s each on 16 vCPUs (AMD EPYC, Intel Xeon).", "search for the step's paths with the learned potential PET-MAD and D3(BJ) (167 atoms): 14,370 s on 16 vCPUs (AMD EPYC).", "searches for saddles and their ends with a learned potential, and not DFT, 3 runs (167 atoms): 23 to 818 s each on one shared H100.", "turning groups about their bonds, with no energies: 3 s on 4 vCPUs (AMD EPYC).", "r²SCAN+rVV10 search for saddles and their ends in VASP, with the learned potential PET-MAD choosing the steps, 3 runs (167 atoms): 6,268 to 12,972 s each on 32 vCPUs (AMD EPYC, Intel Xeon).", "rev-vdW-DF2 single point in VASP, after a rough start in RPBE, 7 runs (156 to 167 atoms): 206 to 622 s each on 16 vCPUs (AMD EPYC, Intel Xeon).", "RPBE single point in VASP, after a rough start in RPBE, 7 runs (156 to 167 atoms): 149 to 664 s each on 16 vCPUs (AMD EPYC, Intel Xeon).", "HSE06-D3(BJ) single point in VASP, after a rough start in RPBE, 7 runs (156 to 167 atoms): 636 to 1,050 s each on 32 vCPUs (AMD EPYC, Intel Xeon).", "rev-vdW-DF2 single point of a molecule in VASP, after a rough start in RPBE, 2 runs (3 to 11 atoms): 31 to 125 s each on 8 vCPUs (AMD EPYC, Intel Xeon).", "RPBE single point of a molecule in VASP, after a rough start in RPBE, 2 runs (3 to 11 atoms): 17 to 71 s each on 8 vCPUs (AMD EPYC, Intel Xeon).", "HSE06-D3(BJ) single point of a molecule in VASP, after a rough start in RPBE, 2 runs (3 to 11 atoms): 25 to 34 s each on 8 vCPUs (AMD EPYC, Intel Xeon).", "r²SCAN+rVV10 force constants by finite differences in VASP, 6 runs (156 to 167 atoms): 1,385 to 12,437 s each on 32 vCPUs (AMD EPYC, Intel Xeon).", "r²SCAN+rVV10 force constants by finite differences in VASP, 2 runs (3 to 11 atoms): 363 to 2,252 s each on 8 vCPUs (AMD EPYC, Intel Xeon)."]}